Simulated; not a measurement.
{"series": "Fe in place of Al at the dislocations of AlSb", "what_changes": "the dislocation", "about": "These values are gathered from the members' own records, and the series may have further members that aren't given here. A pair of members is compared in the methods that have both. The methods disagree on it if two put it in opposite orders, each by more than any stated margin, and it's otherwise too close to tell if one is within that margin. Signs are counted likewise. A percentage is null where the mean size is within the margin. Agreement between methods doesn't show that they're right.", "quantities": [{"quantity": "the binding energy at the best place found, with the Fermi level at mid-gap unless a note says otherwise, in eV (positive for attraction)", "methods_and_checks": ["Plane-wave PAW DFT, on periodic arrays of dislocations 1 to 4 nm apart. r²SCAN relaxed the structures, and the other methods are single points. This kind of calculation missed its small check against measurements. In Si, r²SCAN binds neutral O 44% and neutral B 90% more strongly than measured, and neutral Au 53% more weakly, though measurements average over sites. A weaker check of sites, mostly against images of nitride alloys, passed with 9 of 10: in eight cases in GaN, AlN and diamond (four from one experiment) r²SCAN puts the solute on the observed side of the core, as its size alone would, and in GaN it picks the dislocation that gathers more Al, but not the one that gathers more Mg. Binding energies in other hosts, and the charge levels, are unchecked."], "members": [{"member": "30° Shockley partial (Al core)", "note": "Its charge is −1 at the core and −1 in the perfect crystal. Its record lists doubts.", "r²SCAN": 0.09, "HSE06": 0.1, "dielectric-dependent r²SCAN hybrid": 0.1}, {"member": "30° Shockley partial (Sb core)", "note": "Its charge is −1 at the core and −1 in the perfect crystal. Its record lists doubts.", "r²SCAN": 0.5, "HSE06": 0.48, "dielectric-dependent r²SCAN hybrid": 0.5}, {"member": "90° Shockley partial (Al core; double period)", "note": "Its charge is −1 at the core and −1 in the perfect crystal. Its record lists doubts.", "r²SCAN": 0.02, "HSE06": 0.04, "dielectric-dependent r²SCAN hybrid": 0.02}, {"member": "90° Shockley partial (Sb core; double period)", "note": "Its charge is −1 at the core and −1 in the perfect crystal. Its Fermi level is 40% of the way up the gap. Its record lists doubts."}]}]}